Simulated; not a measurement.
{"formula": "AgIn2AsS2", "space_group": "I-4m2", "property": "point defect", "of": {"defect": "N on S's site"}, "method": {"name": "HSE06 supercell at one k-point, with the atoms held where r²SCAN+rVV10 left them after a search in PBEsol, and corrected for its size", "program": "VASP 6.6.1, with our DFT code for the band gap and the permittivities, our DFT code for the step to the valence-band top, and pydefect 0.10.1 for the correction", "known_error": "Only two deep acceptors' levels were checked, which were 0.06 and 0.13 eV deeper than measured; it binds localised holes less deeply than our study in r²SCAN, by up to 2 eV in the widest gaps. Any check of this hybrid's levels against measurement, here or in the notes, used r²SCAN's step from the supercell's highest filled level to the valence-band top. None was repeated with the hybrid's own step, which is used here. That step is calculated in our DFT code, and is taken to be the same in VASP."}, "notes": ["Only the nearest neighbours are listed, so longer bonds may be left out.", "The remaining notes are on the crystal's structure and ground state.", "r²SCAN+rVV10 puts Cu's and Ag's filled d levels too high, so such a compound's gap is typically 0.6 to 1.1 eV too narrow, and can close."], "caution": "Some of these results are doubtful; see the notes after them.", "values": {"host_band_gap_eV": 0.8, "stable_charges": [0, -1], "further_charges_may_be_stable": true, "transition_levels": [{"charges": "0/-1", "above_valence_band_eV": 0.39, "below_conduction_band_eV": 0.41}]}, "structure": {"cell": {"a": 4.153, "c": 17.762}, "sites": [["Ag", "2a", 0, 0, 0], ["In", "4e", 0, 0, 0.3378], ["As", "2c", 0, 0.5, 0.25], ["S", "4f", 0, 0.5, 0.5826]], "relaxed_in": "r²SCAN+rVV10", "starting_structure": "a calculated one, made by putting other elements into a structure from the Materials Project or the Crystallography Open Database and relaxing it with the learned potential PET-OMat"}, "ground_state": {"method": "r²SCAN+rVV10", "program": "our DFT code", "energy_above_hull_meV_per_atom": 54, "magnetic_order": "none"}, "notes_on_the_results": {"notes": ["Charges from +1 to −1 were calculated, in a supercell of 54 atoms whose images lie 12.5 Å apart. There, at one mean-value k-point, away from Γ, VASP relaxed ten defect structures with PBEsol, and then, with r²SCAN+rVV10, the best at each charge that the defect held. A relaxation stops, often at its first step in the second functional, once it is predicted to gain under 4 meV more in the first or 8 meV in the second, and that gain is counted. One that runs out of steps may have up to 50 meV left. The size correction (after Kumagai and Oba) uses a static permittivity of 9.9 to 12.2 by axis, from our DFT code's perturbation theory with r²SCAN. That functional gives this crystal a direct gap of only 0.28 eV, so the permittivity is a rough one, from a coarse k-mesh that avoids the points of high symmetry.", "VASP then ran HSE06 on three of the defect's structures and on the perfect cell, with the atoms held. Those are the states that were stable in r²SCAN or might become so, and the hybrid hasn't tested any other charge. The valence-band top is the perfect cell's highest level, moved by HSE06's own step from its k-point to the true top, and the gap of 0.8 eV is HSE06's by our DFT code. The step from the perfect cell's highest filled level to the valence-band top is 0.24 eV, by two HSE06 runs in our DFT code on r²SCAN+rVV10's structures: the perfect supercell at its one k-point, and the crystal's own cell on a k-mesh. Having only one k-point shifts that level, usually downwards through the exact exchange, and counting the step from it cancels that error.", "As the Fermi level rises through the gap, the defect's charge goes from 0 to −1. (0/−1) lies 0.39 eV above the valence-band top and 0.41 eV below the conduction-band bottom. No positive state was found to be stable in the gap (but no starting structure put a second hole into the first one's distortion).", "Counting from the valence-band top, the study from r²SCAN+rVV10's energies, in the same gap, has (0/−1) at 0.56 eV. That study's energy at a charge of 0 isn't plain r²SCAN's, whose self-interaction tends to spread a carrier. The trapped hole's energy is taken from its orbital, as calculated in the same structure without that carrier.", "At a charge of −1, it has 2 In at 2.11 Å and 2 Ag at 2.19 to 2.23 Å, where S had 2 In at 2.51 Å and 2 Ag at 2.54 Å. At a charge of 0, with one unpaired electron and 44% of the atoms' spin on one N, it has 2 In at 2.16 Å and 2 Ag at 2.16 Å, where S had 2 In at 2.51 Å and 2 Ag at 2.54 Å, and lies 0.4 Å off the site, and 2 Ag atoms have moved 0.6 to 0.7 Å towards the defect's site.", "With self-interaction taken out, the study in r²SCAN traps a hole 0.56 eV from the valence-band top, at a charge of 0. Methods can differ by half an eV or more on such a carrier, even on one structure."]}, "run_times": {"this_property": ["Our DFT code, r²SCAN single point, 2 runs (6 atoms): 6 s (64 k-points) and 10 s (243 k-points) on 4 vCPUs (Intel Xeon).", "Our DFT code, r²SCAN single point with band energies, 3 runs (6 atoms, 144 k-points): from 9 s (bands at 3 k-points) to 32 s (bands at 87 k-points) on 4 vCPUs, summing to 57 s.", "Our DFT code, HSE06 single point, 2 runs (6 atoms, 147 k-points): 35 to 60 s each on 16 vCPUs (AMD EPYC).", "Our DFT code, HSE06 single point with band energies (6 atoms, 147 k-points, bands at 3 k-points): 84 s on 16 vCPUs (AMD EPYC).", "Our DFT code, r²SCAN single point with band energies (6 atoms, 147 k-points, bands at 4 k-points): 7 s on 4 vCPUs (AMD EPYC).", "Our DFT code, r²SCAN DFPT permittivity and Born charges with their ground state (6 atoms, 64 k-points): 3.4 min on 4 vCPUs (AMD EPYC).", "Our DFT code, r²SCAN DFPT Γ-point phonons with their ground state (6 atoms, 64 k-points): 12 min on 4 vCPUs (AMD EPYC).", "pydefect, finite-size charge corrections, 14 runs: 2 to 3 s each on 4 vCPUs (AMD EPYC), summing to 33 s.", "Our DFT code, HSE06 single point of the perfect supercell for the step to the valence-band top (54 atoms, 1 k-point): 53 s on 16 vCPUs (Intel Xeon).", "Our DFT code, HSE06 single point with band edges for the step to the valence-band top (6 atoms, 108 k-points): 20 s on 16 vCPUs (Intel Xeon).", "Its runs, timed or not, include those on the perfect crystal, and the semilocal search for the defect's structures."]}}